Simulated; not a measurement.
{"formula": "Y3FeCo8", "space_group": "R-3m", "property": "plasma frequency and Fermi velocity", "method": {"name": "r²SCAN", "program": "The DFT code and BoltzTraP2 26.3.1", "known_error": "In our tests on 28 metals, its plasma frequencies missed the measured ones by 13% in the median and were mostly too high, most of all in the magnets Fe and FeSn, at 1.7 and 2.6 times the measured."}, "notes": ["BoltzTraP2 interpolated the bands from 396 irreducible k-points. The sums over the Fermi surface are at 300 K, without spin–orbit coupling. The plasma frequency is Drude's, unscreened. All electrons are taken to have one mean free path λ, which isn't calculated. Correlations that make electrons heavier are left out.", "These are the figures of the magnetic order that is given, and can change much with that order.", "The remaining notes are on the crystal's structure and ground state.", "r²SCAN puts the magnetic metals Cr, Fe and Co too low in energy beside many of their compounds, so one that has been made can seem unstable, most of all where that element is among its competing phases.", "r²SCAN can give a metal moments that are too large, or that the real one lacks, and can choose the wrong order."], "structure": {"cell": {"a": 5.085, "c": 23.713}, "sites": [["Y", "3a", 0, 0, 0], ["Y", "6c", 0, 0, 0.142], ["Fe", "3b", 0, 0, 0.5], ["Co", "6c", 0, 0, 0.3303], ["Co", "18h", 0.1691, 0.8309, 0.2528]], "relaxed_in": "r²SCAN", "starting_structure": "a calculated one from the Open Quantum Materials Database"}, "values": {"plasma_frequency_eV": 2.97, "rms_fermi_velocity_1e5_m_per_s": 2.28, "resistivity_times_mean_free_path_1e-16_ohm_m2": 16.7, "lowest_plasma_frequency_eV": 2.84, "highest_plasma_frequency_eV": 3.21, "resistivity_times_mean_free_path_along_best_axis_1e-16_ohm_m2": 14.4, "resistivity_times_mean_free_path_along_worst_axis_1e-16_ohm_m2": 18.3, "spin_polarisation_of_current_percent": 55}, "ground_state": {"method": "r²SCAN", "program": "dft", "energy_above_hull_meV_per_atom": 60, "magnetic_order": "ferromagnetic"}, "notes_on_the_results": {"notes": ["The plasma frequency is 2.84 eV in the ab plane and 3.21 along c, with a root mean square of 2.97.", "The resistivity times λ is 18.3 × 10⁻¹⁶ Ω m² in the ab plane and 14.4 along c, with a harmonic mean of 16.7.", "The mean plasma frequency is 2.62 eV for the majority spin and 1.40 eV for the minority spin, which add in squares. In these sums the two spins have 0.21 and 0.76 states per eV and atom, with root-mean-square velocities of 4.34 and 1.21 × 10⁵ m/s. With one relaxation time, the current's spin polarisation is 55%, in favour of the majority spin."]}, "run_times": {"this_property": ["r²SCAN single point with band energies, 6 runs (12 atoms, 500 k-points, spin-polarised): from 23 s (bands at 58 k-points) to 54 s (bands at 320 k-points) on 16 vCPUs (AMD EPYC), summing to 3.4 min.", "BoltzTraP2, band interpolation and Boltzmann transport, 3 runs (12 atoms, 22 bands): from 10 s (58 irreducible k-points) to 13 s (396 irreducible k-points) on 4 vCPUs (AMD EPYC), summing to 33 s.", "Together these used 57 vCPU-minutes."]}}